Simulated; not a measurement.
{"formula": "Rb2Pt2Cd", "space_group": "R-3m", "property": "Bader charges", "method": {"name": "r²SCAN+rVV10, with Bader's analysis of the density", "program": "our DFT code", "known_error": "In our tests on over 100 crystals, our DFT code's and VASP's mean charges of an element differed by 0.01 e in the median, and by about 0.3 e at most, in perchlorates, where our DFT code's match a calculation with all the electrons."}, "notes": ["A Bader charge is not an oxidation state: in a salt it's usually smaller, and in an alloy it also counts how the atoms share the space.", "Our own script averages the atoms' charges, and gives any maximum of the density on a bond between two like atoms of a non-metal or metalloid to those atoms.", "Electrons between the atoms, as in an electride, count as an atom's unless the density has a maximum there.", "The values leave out spin–orbit coupling."], "values": {"mean_charges_e": {"Rb": 0.5, "Pt": -0.69, "Cd": 0.37}, "mean_basin_volumes_Å3": {"Rb": 58.0, "Pt": 28.8, "Cd": 23.6}}, "structure": {"cell": {"a": 4.662, "c": 31.445}, "sites": [["Rb", "6c", 0, 0, 0.4244], ["Pt", "6c", 0, 0, 0.3265], ["Cd", "3a", 0, 0, 0]], "relaxed_in": "r²SCAN+rVV10", "starting_structure": "a calculated one from the Alexandria database"}, "ground_state": {"method": "r²SCAN+rVV10", "program": "our DFT code", "energy_above_hull_meV_per_atom": 74, "magnetic_order": "none"}, "run_times": {"this_property": ["Our DFT code, r²SCAN+rVV10 single point with Bader charges (5 atoms, 578 k-points): 27 s on 4 vCPUs (Intel Xeon)."]}}